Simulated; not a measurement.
{"formula": "PbAlCl5", "space_group": "C2/c", "property": "refractive index and optical absorption", "method": {"name": "r²SCAN with spin–orbit coupling, by independent particles, with the shift that would give HSE06's gap without the coupling, and without excitons, local fields or phonons", "program": "dft", "known_error": "In our tests it missed 15 measured gaps of compounds of Tl, Pb or Bi by 0.4 eV on average, mostly too low, and eight refractive indices were 4% too high."}, "notes": ["Each transition is smeared by 0.1 eV, which limits how well an onset is placed.", "In our tests on five halides of Tl or Pb, HSE06's gap with the coupling was 0.4 to 1.0 eV narrower than the measured one.", "The remaining notes are on the crystal's structure and ground state.", "Without spin–orbit coupling, the gap in r²SCAN+rVV10 of a halide of Tl or Pb is typically about 10% too narrow.", "With spin–orbit coupling a gap in r²SCAN+rVV10 is usually too narrow, so it needn't be nearer the real one than the gap without."], "structure": {"cell": {"a": 10.351, "b": 9.38, "c": 10.408, "beta": 118.64}, "sites": [["Pb", "4a", 0, 0, 0], ["Al", "4e", 0, 0.4284, 0.25], ["Cl", "4e", 0, 0.9035, 0.25], ["Cl", "8f", 0.0331, 0.304, 0.437], ["Cl", "8f", 0.1869, 0.4332, 0.8167]], "relaxed_in": "r²SCAN+rVV10", "starting_structure": "a calculated one from the Alexandria database"}, "values": {"refractive_index_at_long_wavelengths": 1.81, "electronic_permittivity": 3.28, "refractive_index_at_589_nm": 1.88, "refractive_index_at_589_nm_by_polarisation": {"along b": 1.81, "nearly perpendicular to the bc plane": 1.81, "at 3° from c": 2.02}, "birefringence_at_long_wavelengths": 0.151, "birefringence_at_589_nm": 0.219, "abbe_number": 13, "onset_of_direct_absorption_at_1_per_μm_eV": 3.24, "onset_above_band_gap_eV": 0.01, "onset_of_direct_absorption_at_10_per_μm_eV": 3.3, "direct_absorption_at_589_nm_per_μm": 0, "efficiency_of_an_ideal_solar_cell_0.5_μm_thick_by_direct_absorption_percent": 2.6}, "ground_state": {"method": "r²SCAN+rVV10", "program": "dft", "energy_above_hull_meV_per_atom": 89, "magnetic_order": "none"}, "notes_on_the_results": {"notes": ["Every transition is moved up by 0.47 eV, which without the coupling would make the least direct gap 4.07 eV, as in HSE06. The coupling narrows r²SCAN's least direct gap by 0.83 eV, to 2.78 eV, which the shift makes 3.24 eV. It narrows r²SCAN's band gap by 0.82 eV, and the same change turns the 4.05 eV in HSE06 into 3.24 eV.", "The polarisations' onsets lie close together: their spread, from where one reaches 1 per μm to where all do, is 0.06 eV.", "Up to 10 eV, the mean ε₂, smoothed by 0.1 eV, has peaks of 1.8 at 3.4 eV, 1.0 at 4.3 eV, 3.0 at 5.7 eV and 2.4 at 7.2 eV.", "Without the coupling, by the same functional and shift, absorption would reach 1 per μm at 4.07 eV, which is 0.02 eV above its band gap of 4.05 eV; the spread between polarisations would be 0.24 eV; the index at 589 nm would be 1.83; the Abbe number would be 21.8; a film's efficiency would be 0.0%."]}, "run_times": {"this_property": ["r²SCAN single point (14 atoms, 30 k-points): 6 s on 4 vCPUs (AMD EPYC).", "r²SCAN single point (14 atoms, 96 k-points): 4 s on 16 vCPUs (AMD EPYC).", "r²SCAN single point with band energies, 2 runs (14 atoms, 30 k-points): 5 s (bands at 42 k-points) and 5 s (bands at 41 k-points) on 16 vCPUs (AMD EPYC).", "HSE06 single point with band energies (14 atoms, 12 k-points, bands at 6 k-points): 10 s on 16 vCPUs (AMD EPYC).", "r²SCAN+SOC single point with band energies (14 atoms, 30 k-points, with a search for the band edges over many further k-points): 11 s on 16 vCPUs (AMD EPYC).", "r²SCAN+SOC single point with independent-particle optics (14 atoms, 72 k-points, 576-point k-mesh for the optics, 258 bands): 3.8 min on 16 vCPUs (AMD EPYC).", "r²SCAN single point with independent-particle optics (14 atoms, 72 k-points, 576-point k-mesh for the optics, 129 bands): 28 s on 16 vCPUs (AMD EPYC).", "r²SCAN single point with independent-particle optics (14 atoms, 36 k-points, 18-point k-mesh for the optics, 129 bands, k·p interpolation between the k-points): 38 s on 4 vCPUs (AMD EPYC).", "Together these used 81 vCPU-minutes."]}}